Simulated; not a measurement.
{"formula": "Ti2V4As3N3", "space_group": "C2/c", "property": "Bader charges", "method": {"name": "r²SCAN, with Bader's analysis of the density", "program": "our DFT code", "known_error": "In our tests on over 100 crystals, our DFT code's and VASP's mean charges of an element differed by 0.01 e in the median, and by about 0.3 e at most, in perchlorates, where our DFT code's match a calculation with all the electrons."}, "notes": ["A Bader charge is not an oxidation state: in a salt it's usually smaller, and in an alloy it also counts how the atoms share the space.", "Our own script averages the atoms' charges, and gives any maximum of the density on a bond between two like atoms of a non-metal or metalloid to those atoms.", "Electrons between the atoms, as in an electride, count as an atom's unless the density has a maximum there.", "The remaining notes are on the crystal's structure and ground state.", "r²SCAN can give a metal moments that are too large, or that the real one lacks, and can choose the wrong order."], "values": {"mean_charges_e": {"Ti": 1.63, "V": 1.32, "As": -1.06, "N": -1.78}, "mean_basin_volumes_Å3": {"Ti": 8.7, "V": 9.1, "As": 19.8, "N": 11.0}}, "structure": {"cell": {"a": 9.403, "b": 5.436, "c": 11.868, "beta": 105.35}, "sites": [["Ti", "8f", 0.0529, 0.0846, 0.9032], ["V", "8f", 0.1125, 0.4213, 0.0868], ["V", "8f", 0.2185, 0.414, 0.4134], ["As", "4e", 0, 0.5678, 0.25], ["As", "8f", 0.1742, 0.0917, 0.2496], ["N", "4c", 0.25, 0.25, 0], ["N", "8f", 0.0808, 0.2429, 0.5001]], "relaxed_in": "r²SCAN", "starting_structure": "a calculated one from the Open Quantum Materials Database"}, "ground_state": {"method": "r²SCAN", "program": "our DFT code", "energy_above_hull_meV_per_atom": 126, "magnetic_order": "antiferromagnetic"}, "run_times": {"this_property": ["Our DFT code, r²SCAN single point with Bader charges (24 atoms, 288 k-points, spin-polarised): 5.2 min on 16 vCPUs (Intel Xeon)."]}}